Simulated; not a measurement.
{"material": "amorphous SiO₂/largely crystalline HfO₂ with an oxide layer of 75% Mg and 25% B", "family": "dipole layers between amorphous silica and largely crystalline hafnia", "design": {"dopant": "Mg", "codopant": "B", "share": 25}, "added_cations_1e14_per_cm2": {"B": 1.81, "Mg": 5.44}, "method": "Learned potentials made this structure. NEP89 quenched the two films, and PET-MAD relaxed them, and then, with every mass set to 25 u, melted the middle of the stack at 5000 K, held it at 3200 K for 4.5 ps, cooled it to 1400 K in 9 ps and then to 100 K, and relaxed it. r²SCAN at 500 eV (PAW, Γ point, dipole correction) then relaxed it for up to 12 steps, towards 0.12 eV/Å. Atoms tagged 0 stayed where the potentials put them, and those tagged 2 moved as one body. The undoped stacks' and crystalline oxides' values were calculated beforehand in the DFT code, with the same PAW files. A threshold shift is the vacuum step of a blank, which is the same stack with a layer of HfO₂, less this stack's.", "check_against_measurements": "This method missed its check: for six elements, differences between mean shifts were 0.32 V off, where 0.25 was allowed and predicting no change gives 0.44. That supports a large change's direction, and not its size. The other quantities are unchecked.", "limits": "There is no silicon channel, gate metal or fixed charge, and the layer was put at the interface by hand. The potentials have no explicit long-range electrostatics. PET-MAD's energies favour large dipoles more than r²SCAN's do, so it probably exaggerates differences between layers. The slab's free faces can set its gap. The melt's height is fixed by an assumed volume for each oxide, which the added thickness mostly repeats.", "note": "This is one small glass. Its step scatters from glass to glass by 0.6 to 1.2 V, depending on the layer, so only the mean of many is a prediction. A state's shares are as the DFT code divides it among the atoms, and another division would give other shares.", "zero_of_the_shifts": "The blank only adds HfO₂ to HfO₂, which should shift nothing, yet its vacuum step lies 0.26 ± 0.05 V from that of the stack with no layer, for an unknown cause. So the zero of these shifts is unsure by about that much, and those from the blank were mostly more negative than the measured ones. This layer's mean shift is negative from the blank and positive from the stack with no layer, so the calculation doesn't show which way it moves a threshold.", "threshold_shift_of_all_cells_V": {"mean": -0.248, "standard_error": 0.075, "cells": 127, "mean_from_the_stack_with_no_layer": 0.017}, "r2SCAN": {"vacuum_step_hafnia_less_silica_eV": -1.444, "slab_gap_eV": 4.117, "highest_filled_state_shares": {"O": 0.95, "Si": 0.04, "Hf": 0.0, "Mg": 0.01, "B": 0.0}, "lowest_empty_state_shares": {"O": 0.43, "Si": 0.0, "Hf": 0.57, "Mg": 0.0, "B": 0.0}, "threshold_shift_V": -0.333, "largest_force_left_eV_per_angstrom": 0.044, "dopants": {"B": {"effective_coordination_number": 2.94, "oxygen_bond_angstrom": 1.367, "share_of_its_oxygens_on_Si": 0.17, "share_of_its_oxygens_on_Hf": 0.67}, "Mg": {"effective_coordination_number": 3.96, "oxygen_bond_angstrom": 2.016, "share_of_its_oxygens_on_Si": 0.63, "share_of_its_oxygens_on_Hf": 0.58}}, "Si_O_Si_bridges": 39, "oxygens_on_one_Si": 18, "O_O_bonds": 0}, "structure_from_the_learned_potentials": {"cell_angstrom": [10.5, 10.5, 29.0], "elements": "O O Si O Si Si Si O O O O Si O O O O O O O Si O Si O Si O Si Si O O Si O Si O O O O O Si O O Si O Si Si O O Si O O O O Si Si O O O Si O Si O O O O O O O O Si O Si Si O O O O O Hf O O Hf Hf Hf O O Hf O O O O O Hf O O Hf Hf Hf Hf O O O O O Hf O Hf O O O Hf O O O O O O O Hf Hf Hf Hf Hf O Hf Hf O O O O O O Hf O O Hf O O O Hf O O Hf O O O O Mg Mg O O O O O B Mg O Mg O Mg Mg B O", "tags": "10101110010010010110101010010010010000111011101000000100111001110110001011212111111121122221121212111121122121122222111111212111111121111221111111111111111111111", "positions_angstrom": [[3.442, 1.384, 10.242], [4.858, 1.587, 7.857], [5.182, 7.115, 9.662], [4.294, 5.002, 6.936], [0.858, 4.246, 11.547], [3.308, 2.281, 11.625], [6.264, 8.596, 13.489], [9.667, 4.363, 6.34], [8.791, 8.791, 8.483], [1.764, 2.902, 11.712], [9.619, 6.216, 8.003], [8.195, 3.984, 6.961], [6.275, 8.258, 9.937], [8.882, 0.385, 5.389], [7.023, 5.058, 6.605], [10.297, 4.542, 12.756], [2.601, 3.229, 6.124], [3.344, 1.138, 12.801], [8.325, 2.453, 10.828], [2.325, 1.642, 6.225], [4.521, 0.347, 15.081], [7.65, 1.052, 6.234], [5.956, 0.833, 17.251], [9.894, 7.629, 8.74], [9.803, 7.533, 10.356], [5.708, 5.776, 7.192], [1.197, 8.036, 6.464], [1.852, 2.456, 16.965], [0.794, 8.129, 8.061], [0.125, 5.529, 6.909], [0.808, 7.042, 14.288], [8.999, 10.402, 8.489], [2.305, 1.253, 7.828], [4.582, 6.31, 10.994], [0.942, 1.291, 5.482], [7.701, 0.554, 7.786], [5.988, 5.991, 8.78], [3.509, 1.893, 8.735], [7.573, 10.456, 11.656], [9.784, 1.254, 12.655], [3.216, 6.443, 11.999], [0.524, 9.231, 5.611], [8.945, 8.532, 14.056], [5.582, 1.355, 15.718], [9.242, 0.457, 16.884], [8.339, 3.732, 8.557], [4.564, 6.474, 14.816], [3.242, 3.494, 8.744], [4.696, 9.592, 7.301], [5.389, 7.23, 6.531], [7.774, 2.646, 6.182], [4.857, 0.524, 6.599], [4.173, 8.086, 7.208], [7.817, 4.961, 10.987], [3.883, 7.493, 8.702], [3.593, 0.827, 5.616], [8.711, 3.898, 10.149], [8.784, 6.935, 14.345], [3.793, 10.375, 13.693], [1.544, 5.079, 7.569], [6.196, 0.616, 5.701], [1.92, 5.504, 11.5], [4.43, 3.372, 11.696], [2.55, 7.867, 11.978], [0.556, 6.672, 5.843], [9.367, 0.182, 10.045], [3.516, 7.235, 15.76], [10.387, 0.167, 5.969], [2.803, 8.039, 6.348], [2.924, 4.26, 7.339], [8.778, 1.022, 11.412], [10.269, 0.291, 7.579], [5.088, 2.59, 20.149], [8.515, 0.986, 20.836], [6.11, 4.437, 21.788], [4.973, 2.819, 16.174], [1.835, 6.183, 22.764], [5.058, 6.256, 20.174], [7.471, 2.503, 19.098], [1.516, 6.421, 18.87], [1.854, 8.167, 15.558], [6.726, 3.934, 15.117], [7.517, 9.321, 14.262], [8.491, 7.854, 20.769], [9.52, 0.935, 22.542], [8.952, 5.919, 17.14], [0.452, 0.685, 19.28], [6.108, 0.936, 21.795], [8.306, 2.684, 22.889], [3.165, 7.935, 22.726], [6.998, 6.189, 21.169], [7.04, 7.719, 12.342], [1.645, 9.565, 16.955], [1.836, 9.68, 22.768], [4.065, 7.945, 20.857], [6.999, 2.686, 21.17], [1.573, 2.486, 18.873], [8.304, 6.179, 22.885], [9.614, 8.733, 12.587], [4.579, 4.454, 18.552], [5.718, 7.525, 14.516], [10.023, 2.913, 18.524], [9.522, 4.435, 22.529], [5.795, 7.865, 17.656], [10.162, 5.769, 15.525], [3.161, 0.933, 22.715], [0.084, 2.677, 21.826], [9.077, 8.593, 16.994], [6.999, 9.687, 21.173], [8.477, 4.354, 20.736], [2.633, 6.254, 20.893], [8.304, 9.681, 22.895], [0.083, 6.182, 21.829], [0.082, 9.681, 21.838], [6.108, 7.937, 21.796], [0.796, 4.43, 23.602], [3.831, 4.491, 20.626], [4.048, 0.91, 20.883], [5.755, 6.008, 17.868], [8.744, 4.456, 18.619], [5.639, 2.81, 18.113], [7.417, 6.132, 19.142], [9.521, 7.935, 22.538], [9.041, 7.585, 18.703], [3.163, 4.437, 22.714], [3.003, 7.934, 19.015], [3.079, 0.95, 19.004], [2.695, 9.691, 20.928], [10.348, 4.137, 10.246], [0.386, 8.246, 19.225], [8.012, 8.661, 10.92], [5.141, 9.701, 20.106], [0.795, 0.935, 23.611], [9.023, 1.003, 18.805], [6.518, 4.746, 13.393], [0.762, 4.128, 15.671], [0.785, 1.94, 14.87], [1.834, 2.682, 22.762], [0.794, 7.929, 23.61], [7.763, 9.762, 19.165], [1.846, 9.69, 18.859], [6.981, 4.197, 17.352], [1.068, 6.691, 16.923], [2.652, 2.633, 20.882], [10.131, 5.84, 19.247], [5.824, 4.628, 11.598], [0.656, 7.488, 12.186], [2.119, 4.459, 19.22], [3.839, 5.939, 13.446], [8.7, 4.253, 14.857], [9.956, 9.5, 15.038], [2.366, 9.683, 14.134], [1.165, 2.82, 15.835], [8.312, 5.453, 12.949], [5.333, 5.439, 15.834], [6.023, 9.632, 18.189], [6.815, 1.905, 14.831], [9.924, 2.959, 13.896], [0.64, 0.314, 13.865], [9.421, 9.731, 16.369], [4.989, 9.488, 12.999]]}, "structure_after_r2SCAN": {"cell_angstrom": [10.5, 10.5, 29.0], "elements": "O O Si O Si Si Si O O O O Si O O O O O O O Si O Si O Si O Si Si O O Si O Si O O O O O Si O O Si O Si Si O O Si O O O O Si Si O O O Si O Si O O O O O O O O Si O Si Si O O O O O Hf O O Hf Hf Hf O O Hf O O O O O Hf O O Hf Hf Hf Hf O O O O O Hf O Hf O O O Hf O O O O O O O Hf Hf Hf Hf Hf O Hf Hf O O O O O O Hf O O Hf O O O Hf O O Hf O O O O Mg Mg O O O O O B Mg O Mg O Mg Mg B O", "tags": "10101110010010010110101010010010010000111011101000000100111001110110001011212111111121122221121212111121122121122222111111212111111121111221111111111111111111111", "positions_angstrom": [[3.408, 1.339, 10.221], [4.858, 1.587, 7.857], [5.149, 7.09, 9.661], [4.294, 5.002, 6.936], [0.78, 4.159, 11.556], [3.222, 2.202, 11.613], [6.121, 8.47, 13.413], [9.667, 4.363, 6.34], [8.791, 8.791, 8.483], [1.678, 2.81, 11.7], [9.619, 6.216, 8.003], [8.195, 3.984, 6.961], [6.216, 8.255, 9.912], [8.882, 0.385, 5.389], [7.023, 5.058, 6.605], [10.222, 4.441, 12.771], [2.601, 3.229, 6.124], [3.235, 1.029, 12.756], [8.202, 2.425, 10.814], [2.325, 1.642, 6.225], [4.374, 0.166, 15.002], [7.65, 1.052, 6.234], [5.811, 0.673, 17.141], [9.894, 7.629, 8.74], [9.783, 7.505, 10.346], [5.708, 5.776, 7.192], [1.197, 8.036, 6.464], [1.708, 2.301, 16.905], [0.794, 8.129, 8.061], [0.125, 5.529, 6.909], [0.662, 6.93, 14.187], [8.999, 10.402, 8.489], [2.305, 1.253, 7.828], [4.508, 6.247, 10.952], [0.942, 1.291, 5.482], [7.701, 0.554, 7.786], [5.988, 5.991, 8.78], [3.509, 1.893, 8.735], [7.475, 10.411, 11.553], [9.653, 1.186, 12.627], [3.108, 6.369, 11.921], [0.524, 9.231, 5.611], [8.787, 8.424, 14.0], [5.432, 1.193, 15.608], [9.052, 0.3, 16.8], [8.339, 3.732, 8.557], [4.419, 6.362, 14.74], [3.242, 3.494, 8.744], [4.696, 9.592, 7.301], [5.389, 7.23, 6.531], [7.774, 2.646, 6.182], [4.857, 0.524, 6.599], [4.173, 8.086, 7.208], [7.744, 4.922, 10.973], [3.883, 7.493, 8.702], [3.593, 0.827, 5.616], [8.645, 3.86, 10.15], [8.636, 6.829, 14.284], [3.644, 10.229, 13.605], [1.544, 5.079, 7.569], [6.196, 0.616, 5.701], [1.83, 5.412, 11.446], [4.334, 3.3, 11.705], [2.446, 7.795, 11.862], [0.556, 6.672, 5.843], [9.363, 0.207, 10.034], [3.385, 7.166, 15.668], [10.387, 0.167, 5.969], [2.803, 8.039, 6.348], [2.924, 4.26, 7.339], [8.675, 0.988, 11.364], [10.269, 0.291, 7.579], [4.896, 2.383, 20.038], [8.315, 0.789, 20.731], [5.919, 4.229, 21.676], [4.796, 2.648, 16.059], [1.644, 5.976, 22.653], [4.874, 6.056, 20.052], [7.281, 2.325, 18.992], [1.322, 6.225, 18.772], [1.692, 8.038, 15.473], [6.545, 3.79, 15.022], [7.358, 9.212, 14.198], [8.295, 7.649, 20.661], [9.33, 0.727, 22.431], [8.786, 5.75, 17.034], [0.248, 0.48, 19.2], [5.918, 0.729, 21.683], [8.116, 2.477, 22.778], [2.974, 7.727, 22.614], [6.807, 5.982, 21.058], [6.935, 7.636, 12.268], [1.435, 9.417, 16.874], [1.645, 9.473, 22.656], [3.874, 7.742, 20.748], [6.808, 2.478, 21.058], [1.377, 2.282, 18.796], [8.114, 5.971, 22.773], [9.471, 8.664, 12.544], [4.376, 4.253, 18.439], [5.603, 7.379, 14.435], [9.846, 2.723, 18.435], [9.331, 4.228, 22.418], [5.685, 7.675, 17.567], [10.022, 5.629, 15.429], [2.97, 0.725, 22.604], [-0.107, 2.469, 21.715], [8.954, 8.427, 16.897], [6.808, 9.479, 21.061], [8.292, 4.151, 20.628], [2.45, 6.054, 20.788], [8.113, 9.473, 22.784], [-0.108, 5.975, 21.717], [-0.108, 9.473, 21.726], [5.917, 7.729, 21.685], [0.605, 4.222, 23.491], [3.632, 4.286, 20.507], [3.859, 0.703, 20.774], [5.562, 5.828, 17.785], [8.566, 4.272, 18.505], [5.449, 2.627, 18.002], [7.235, 5.921, 19.041], [9.33, 7.727, 22.427], [8.844, 7.398, 18.588], [2.972, 4.229, 22.603], [2.818, 7.731, 18.9], [2.886, 0.738, 18.903], [2.509, 9.48, 20.828], [10.275, 4.064, 10.26], [0.192, 8.041, 19.131], [7.945, 8.615, 10.887], [4.954, 9.497, 19.993], [0.604, 0.727, 23.5], [8.835, 0.833, 18.709], [6.363, 4.662, 13.332], [0.586, 3.971, 15.629], [0.644, 1.79, 14.817], [1.644, 2.474, 22.651], [0.603, 7.722, 23.498], [7.58, 9.563, 19.066], [1.647, 9.489, 18.773], [6.787, 4.028, 17.245], [0.918, 6.533, 16.821], [2.461, 2.425, 20.778], [9.944, 5.643, 19.137], [5.723, 4.556, 11.528], [0.551, 7.453, 12.108], [1.917, 4.261, 19.138], [3.682, 5.852, 13.376], [8.524, 4.122, 14.776], [9.81, 9.38, 14.964], [2.209, 9.55, 14.039], [1.013, 2.668, 15.783], [8.174, 5.344, 12.926], [5.133, 5.286, 15.747], [5.847, 9.458, 18.068], [6.65, 1.766, 14.712], [9.792, 2.838, 13.865], [0.48, 0.188, 13.798], [9.274, 9.581, 16.29], [4.838, 9.339, 12.91]]}, "run_times": ["melt and quench of 2 cells with the learned potential PET-MAD, 64 runs (161 atoms): 2,740 to 5,607 s each on 4 vCPUs (AMD EPYC, Intel Xeon).", "r²SCAN relaxation, 128 runs (161 atoms): 110 to 922 s each on 16 vCPUs (AMD EPYC, Intel Xeon).", "HSE06 single point, 4 runs (161 atoms): 529 to 701 s each on 16 vCPUs (AMD EPYC, Intel Xeon)."]}